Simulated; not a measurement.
{"formula": "LaPd2Zn9", "space_group": "I4_1/amd", "property": "optical response and colour of a metal", "method": {"name": "r²SCAN", "program": "dft", "known_error": "In our tests on 21 metals, its reflectance near 633 nm missed the measured one by 4 percentage points in the median, but by 19 to 28 in copper, TiN and AuAl₂, and in an earlier test by 38 in VN."}, "notes": ["The spectrum is that of independent particles, without local fields or spin–orbit coupling. The free electrons' damping isn't calculated, but taken as 0.1 eV. The transitions between bands are smeared by 0.1 eV, and their lifetimes, which would smooth peaks and dips, are left out.", "A reflectance is a flat surface's at normal incidence, and the colour is that of its mirror reflection in daylight. They and ε are means over polarisations. The film is free-standing and has that mean ε, and the sunlight is AM1.5G. The sphere is far smaller than the wavelength, and a value for a range is a mean over photon energy. The dip is the lowest clear local minimum from 390 to 750 nm, and its place is only rough.", "r²SCAN misplaces the f levels of La, so the transitions from or to them are unreliable.", "The lowest plasmon is taken as the first energy at which ε₁ rises through zero with an ε₂ under 2, or under 5 if that zero is sharp. The strongest peak of energy loss can lie far higher. Over 8 eV ε₁ often grazes zero, so the plasmon can be many eV wide, and another zero could have counted. Its energy hasn't been tested against measurement."], "structure": {"origin_choice": 2, "cell": {"a": 10.56, "c": 6.893}, "sites": [["La", "4a", 0, 0.75, 0.125], ["Pd", "8d", 0, 0, 0.5], ["Zn", "4b", 0, 0.25, 0.375], ["Zn", "32i", 0.1227, 0.0427, 0.1816]], "relaxed_in": "r²SCAN", "starting_structure": "a calculated one from the Alexandria database"}, "values": {"unscreened_plasma_energy_of_free_electrons_eV": 3.23, "least_unscreened_plasma_energy_over_polarisations_eV": 3.02, "polarisation_of_plasmon_and_onset": "none, as they are those of the mean ε", "lowest_plasmon_eV": 12.36, "interband_onset_eV": null, "reflectance_percent": {"450 nm": 57, "550 nm": 66, "633 nm": 65, "650 nm": 66}, "permittivity_at_633_nm": {"ε1": -11, "ε2": 21}, "dip_in_reflectance": {"wavelength_nm": 410, "reflectance_percent": 50}, "interband_ε2": {"0.5 eV": 130, "0.75 eV": 66, "1 eV": 43, "1.25 eV": 37, "1.5 eV": 32, "2 eV": 20, "3 eV": 11, "5 eV": 5.9}, "plasmonic_quality_−ε1/ε2_at_633_nm": 0.52, "colour_CIELAB": {"L*": 84, "a*": -3, "b*": 7, "C*": 8}, "sunlight_absorbed_by_an_opaque_piece_percent": 32, "daylight_through_a_10_nm_film_percent": 23, "width_of_hyperbolic_range_eV": 0.0, "absorption_of_a_small_sphere_in_water_um2_per_um3": {"400 to 700 nm": 18, "700 to 1350 nm": 3.8}, "mean_interband_ε2_from_800_to_2500_nm": 55}, "ground_state": {"method": "r²SCAN", "program": "dft", "energy_above_hull_meV_per_atom": 0, "magnetic_order": "none"}, "notes_on_the_results": {"notes": ["The free electrons' plasma energy is 3.23 eV (3.3 across c and 3.0 along c). With the transitions between bands, the lowest plasmon lies at 12.36 eV, where the mean ε₁ rises through zero and ε₂, with the free electrons' part, is 1.1.", "The mean ε₂ of the transitions between bands is already over 1 at 0.3 eV, the lowest energy that is looked at, so no onset is given. A clear window, in which it stays under 1 just above the plasmon, is looked for only where the plasmon lies under 5 eV.", "At 633 nm, depending on the polarisation, it reflects 63% across c and 70% along c, a contrast of 7 points.", "The absorption of a small sphere of it in water has no strong, clear peak between 0.5 and 5 eV, but rises to 91 μm² per μm³ by 5 eV. The sphere's plasmon needs ε₁ near −3.5 and a small ε₂."]}, "run_times": {"this_property": ["r²SCAN single point with independent-particle optics (24 atoms, 160 k-points, 80-point k-mesh for the optics, 315 bands, k·p interpolation between the k-points): 14 min on 4 vCPUs (Intel Xeon)."]}}